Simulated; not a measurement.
{"formula": "Bi2Te2S", "space_group": "P2_1/m", "property": "Seebeck coefficient against doping and temperature", "of": {"carriers": "electrons"}, "method": {"name": "Boltzmann equation at a constant relaxation time, on HSE06's bands with spin–orbit coupling, as our own script fitted them to its levels and r²SCAN's", "program": "The DFT code and BoltzTraP2 26.3.1", "known_error": "In our tests on five undoped semimetals at 300 K, it had the wrong sign in two, and missed the measured coefficients by 8 to 79 μV/K, while it gave another, Fe₂VAl, a false gap of about 1 eV. In later tests with the DFT code on ScAs and WSi₂, whose bands overlap by over 1 eV, it had the right signs, and missed their small coefficients by up to 7 μV/K. In our tests on 16 doped crystals with gaps under 1 eV in r²SCAN, it missed 66 measured coefficients by 20 μV/K in the median, and nine in ten by under 70. Our checks add no k-points between the lines that a note describes, so a value can occasionally be off by several times what they show, above all where many bands cross near an edge, as in a supercell."}, "notes": ["The undoped values hang on the gap, and the coefficient above all on the assumption that electrons and holes have the same relaxation time.", "Each mass is that of one parabolic band with as many electrons and the same conductivity or Seebeck coefficient. Those are of the electrons alone, and count the undoped crystal's own among them.", "While one sign of carrier conducts, the coefficient depends on how the relaxation time changes with energy, and not on its length. The second set of values has scattering in proportion to the density of states, which in doped crystals missed measurements by more, nearly always falling short, and sometimes had the wrong sign.", "Doping only moves the Fermi level in the static crystal's bands, which is crude at 10²¹ per cm³. Phonon drag and polarons are left out, and whether the crystal can be so doped or so heated isn't calculated.", "The remaining notes are on the crystal's structure and ground state.", "The ground state's two gaps alone don't show whether spin–orbit coupling has inverted the bands.", "Without spin–orbit coupling, the gap in r²SCAN+rVV10 of a compound of Pb, Bi or Po can be far wider than the real one, as it is in PbTe and Bi₂Te₃.", "With spin–orbit coupling a gap in r²SCAN+rVV10 is usually too narrow, unless the bands are inverted, so it needn't be nearer the real one than the gap without."], "caution": "Some of these results are doubtful; see the notes after them.", "structure": {"cell": {"a": 6.237, "b": 4.355, "c": 12.187, "beta": 101.94}, "sites": [["Bi", "2e", 0.0998, 0.25, 0.1448], ["Bi", "2e", 0.2817, 0.25, 0.5925], ["Te", "2e", 0.6317, 0.25, 0.2312], ["Te", "2e", 0.8039, 0.25, 0.6124], ["S", "2e", 0.7722, 0.25, 0.9571]], "relaxed_in": "r²SCAN+rVV10", "starting_structure": "a calculated one from the Alexandria database"}, "values": {"net_doping_per_cm3": [1e+18, 1e+19, 1e+20, 1e+21], "seebeck_coefficient_microvolt_per_K": {"300 K": [-298, -175, -101, -25], "600 K": [-200, -225, -179, -50], "900 K": [-178, -186, -201, -70]}, "seebeck_coefficient_with_scattering_by_density_of_states_microvolt_per_K": {"300 K": [-251, -100, 2, -41], "600 K": [-171, -149, -53, -68], "900 K": [-144, -140, -103, -72]}, "seebeck_coefficient_by_axis_microvolt_per_K": {"best conducting": {"300 K": [-318, -177, -110, -27], "600 K": [-271, -268, -189, -52], "900 K": [-245, -246, -220, -72]}, "second": {"300 K": [-242, -160, null, -25], "600 K": [null, null, null, -45], "900 K": [null, null, null, -68]}, "third": {"300 K": [-230, -181, null, null], "600 K": [null, null, null, null], "900 K": [null, null, null, null]}}, "conductivity_over_relaxation_time_1e18_per_ohm_m_s": {"300 K": [0.26, 1.8, 14, 89], "600 K": [2.1, 2.7, 13, 85], "900 K": [6.6, 7.0, 13, 81]}, "conductivity_over_relaxation_time_by_axis_1e18_per_ohm_m_s": {"best conducting": {"300 K": [0.59, 4.1, 33, 240], "600 K": [4.6, 6.3, 32, 230], "900 K": [15, 16, 34, 220]}, "second": {"300 K": [0.12, 0.77, null, 17], "600 K": [0.99, null, null, 16], "900 K": [2.9, 2.9, null, 16]}, "third": {"300 K": [0.07, 0.47, null, null], "600 K": [0.64, 0.73, null, null], "900 K": [1.7, 1.7, null, null]}}, "undoped_seebeck_coefficient_microvolt_per_K": {"300 K": -272, "600 K": -195, "900 K": -176}, "undoped_seebeck_coefficient_with_scattering_by_density_of_states_microvolt_per_K": {"300 K": -308, "600 K": -174, "900 K": -144}, "undoped_seebeck_coefficient_by_axis_microvolt_per_K": {"best conducting": {"300 K": -347, "600 K": -270, "900 K": -245}, "second": {"300 K": null, "600 K": null, "900 K": null}, "third": {"300 K": -45, "600 K": null, "900 K": null}}, "undoped_conductivity_over_relaxation_time_1e18_per_ohm_m_s": {"300 K": 0.14, "600 K": 2.0, "900 K": 6.6}, "undoped_conductivity_over_relaxation_time_by_axis_1e18_per_ohm_m_s": {"best conducting": {"300 K": 0.29, "600 K": 4.4, "900 K": 15}, "second": {"300 K": 0.073, "600 K": 0.99, "900 K": 2.9}, "third": {"300 K": 0.046, "600 K": 0.64, "900 K": 1.7}}, "undoped_carriers_of_each_sign_per_cm3": {"300 K": 6.1e+17, "600 K": 1.2e+19, "900 K": 4.8e+19}, "fermi_level_above_the_conduction_band_bottom_eV": {"300 K": [-0.03, 0.04, 0.16, 0.37], "600 K": [-0.01, 0.01, 0.12, 0.37], "900 K": [0.0, 0.01, 0.09, 0.37]}, "conductivity_mass_in_electron_masses": {"300 K": [0.14, 0.16, 0.21, 0.32], "600 K": [0.2, 0.2, 0.23, 0.33], "900 K": [0.24, 0.25, 0.26, 0.35]}, "seebeck_mass_in_electron_masses": {"300 K": [0.32, 0.36, 0.79, 0.84], "600 K": [0.62, 0.64, 0.88, 0.85], "900 K": [0.85, 0.86, 0.92, 0.81]}, "highest_power_factor_over_relaxation_time_1e10_W_per_m_K2_s": {"300 K": 23, "600 K": 52, "900 K": 72}, "doping_at_that_power_factor_per_cm3": {"300 K": 3e+20, "600 K": 3e+20, "900 K": 3e+20}, "seebeck_coefficient_at_that_power_factor_microvolt_per_K": {"300 K": -80, "600 K": -127, "900 K": -148}, "with_a_coefficient_of_at_least_100_microvolt_per_K": {"highest_power_factor_over_relaxation_time_1e10_W_per_m_K2_s": {"300 K": 16}, "doping_at_that_power_factor_per_cm3": {"300 K": 1e+20}, "seebeck_coefficient_at_that_power_factor_microvolt_per_K": {"300 K": -100}}, "gap_of_these_bands_eV": 0.18}, "ground_state": {"method": "r²SCAN+rVV10", "program": "dft", "energy_above_hull_meV_per_atom": 95, "magnetic_order": "none"}, "notes_on_the_results": {"notes": ["The bands are r²SCAN's, corrected by a fit to HSE06's own levels at 36 k-points. Near the edges the fit misses a point that is left out of it by about 8 meV, on average.", "The bands have a gap of 0.18 eV. HSE06 was made self-consistent on a thin k-mesh, which can widen a narrow gap by about 0.05 eV.", "Within 0.3 eV of their bottom, the conduction bands have minima at a point near k = (0.4, 0, 0.25) (2 valleys) and at a point near k = (0.5, 0.44, −0.5) (2 valleys, 0.18 eV higher). Here k is in the reciprocal axes of the conventional cell. Valleys with a barrier of under 15 meV between them count as one. Where two bands cross, the interpolation can make the crossing look like a valley.", "The sums count the calculated bands' states within 1.2 eV of the band edges, with BoltzTraP2's limit on the Fermi function's argument (fd._FD_XMAX) set to 60. For the second set, our script finds the mean squared velocity at each energy in bins of 0.005 meV, on up to eight randomly shifted k-meshes.", "BoltzTraP2 interpolated the bands from 4,302 k-points that symmetry leaves distinct, and misses further points near the edges by about 1 meV. The crystal's lattice planes lie up to 11.9 Å apart, so each k-point near a band edge was put on a line of 16 across the zone, at right angles to those planes. As a check, the sums were repeated with lines of half as many, and with a Fourier series that is smoother from one line to the next, and on a coarser mesh of the interpolated bands, each time with other random shifts. That changes the given tables of Seebeck coefficients and conductivities by 5% or less, with a coefficient's size taken as at least 86 μV/K and at most 500. Any that it changes by over 5%, or doesn't give, is null, as is an axis's coefficient wherever its conductivity is. So is any mass or power factor that rests on one, or itself changes by over 10%, or whose best doping isn't settled.", "The undoped crystal's own electrons and holes change the coefficient by 10 μV/K or more up to 10¹⁸ per cm³ at 300 K, up to 10¹⁹ at 600 K and up to 10²⁰ at 900 K, and the second set's often at heavier doping and lower temperature too. Those values hang on the gap, and on giving electrons and holes the same relaxation time.", "The values without an axis are for grains of all orientations side by side. In so low a symmetry the axes are the conductivity's principal ones, which are found anew at each doping and temperature. It can conduct under 5% as well along the third as it does at best, so the coefficient there is of little use, and a few carriers of the other sign can set it.", "The highest power factor is sought among the dopings of 10¹⁷ to 10²¹ per cm³ that give the coefficient the carriers' own sign, and leave the Fermi level within 0.5 eV of the gap. At 300 K its coefficient is under 100 μV/K in size, so the carriers' own conduction of heat would leave a poor thermoelectric.", "The remaining notes are on the crystal's structure and ground state.", "Started from a learned potential's guess instead, DFT relaxes the crystal into another form, with space group P2_1/m and 34.35 Å³ per atom, which is 41 meV per atom lower.", "The crystal lies 95 meV per atom above another structure of this formula, a measured one (COD 9012420) in space group R-3m."]}, "run_times": {"this_property": ["r²SCAN single point, 2 runs (10 atoms): 9 s (36 k-points) and 19 s (120 k-points) on 4 vCPUs (AMD EPYC).", "r²SCAN single point with band energies, 3 runs (10 atoms, 80 k-points): from 9 s (bands at 53 k-points) to 12 s (bands at 128 k-points) on 16 vCPUs (AMD EPYC), summing to 31 s.", "r²SCAN single point with band energies, 2 runs (10 atoms, 80 k-points, bands at 34 k-points): 17 s each on 4 vCPUs (AMD EPYC).", "r²SCAN+SOC single point with band energies, 11 runs (10 atoms, 60 k-points): from 8 s (bands at 6 k-points) to 80 s (bands at 90 k-points) on 16 vCPUs, summing to 9.7 min.", "Gaussian-process model of a hybrid's correction to the bands, 3 runs: 3 to 4 s each on 4 vCPUs (Intel Xeon), summing to 11 s.", "HSE06+SOC single point with band energies, 2 runs (10 atoms, 12 k-points, light settings): 68 s (bands at 12 k-points) and 78 s (bands at 18 k-points) on 16 vCPUs (AMD EPYC).", "r²SCAN+SOC single point with band energies, 34 runs (10 atoms, 60 k-points): from 36 s to 3.6 min (both of those: bands at 105 k-points) on 16 vCPUs (Intel Xeon), summing to 41 min.", "BoltzTraP2, band interpolation and Boltzmann transport, 3 runs (10 atoms, 9 bands, 4,302 irreducible k-points): 2.8 to 4.7 min each on 16 vCPUs (AMD EPYC), summing to 12 min.", "BoltzTraP2, band interpolation and Boltzmann transport (10 atoms, 9 bands, 2,158 irreducible k-points): 1.7 min on 4 vCPUs (Intel Xeon).", "BoltzTraP2, band interpolation and search for valleys (10 atoms, 9 bands, 727 irreducible k-points): 26 s on 4 vCPUs (Intel Xeon).", "Together these used 18 vCPU-hours."]}}